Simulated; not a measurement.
{"formula": "Er4YAl15", "space_group": "R-3m", "property": "orbital make-up of the electronic states", "method": {"name": "r²SCAN, with Löwdin's projections of the states", "program": "our DFT code", "known_error": "In our tests on 61 crystals, our DFT code and VASP agreed within 0.05 eV on a centre and 1 point on a share nine times in ten, but another choice of orbitals often changes a share by 10 to 60% of itself, and typically moves a centre by 0.1 eV, or by 0.3 for an early metal's d and 0.7 for a metal's p."}, "notes": ["Our DFT code projects the states on free atoms' orbitals, made orthogonal by Löwdin's method, and our own script averages over energy, so counts and shares are approximate.", "A shell's centre is the mean energy of the middle 80% of its filled states, over all its element's atoms, and its marks are the means around their 10% and 90% points. Its count includes its share of the bonds, so a formally empty shell has one too.", "Energies are from the Fermi level, and states are counted down to −17 eV. A shell may have gaps between its marks, so its centre is a mean and needn't be a level. Weight in a distant band can pull a mark far out, and the centre too.", "Densities of states are of both spins, and are converged to about 5%, except beside narrow peaks and in dips. Those at the Fermi level are averaged over about 0.1 eV, so beside a steep edge they take in its tail.", "The rest of the states lies in shells that aren't named, such as most elements' outer s, or in no orbital, as between the atoms. Most metals' empty p shells aren't projected on, so their neighbours' counts and shares take in part of that weight.", "The d shells of Er and Y are wide enough to take in part of the neighbours' states, so their weight in the filled states and at the Fermi level can be too high.", "The remaining notes are on the crystal's structure and ground state.", "Er is calculated as trivalent, with its 4f electrons held in the core, so their moment and levels are left out. Its PAW file is pslibrary's, regenerated with an added f projector that was set by agreement with VASP."], "values": {"filled_shells": {"Er 5d": {"electrons_per_atom": 2.7, "centre_eV": -2.48, "lower_mark_eV": -5.7, "upper_mark_eV": -0.6}, "Y 4d": {"electrons_per_atom": 2.6, "centre_eV": -2.39, "lower_mark_eV": -5.5, "upper_mark_eV": -0.6}, "Al 3p": {"electrons_per_atom": 2.0, "centre_eV": -3.33, "lower_mark_eV": -7.3, "upper_mark_eV": -0.9}}, "states_at_the_fermi_level_per_eV_per_atom": 0.28, "mean_states_per_eV_per_atom_in_ranges_from_the_fermi_level": {"−1.5 to 0 eV": 0.36, "−0.3 to 0 eV": 0.29, "0 to 0.3 eV": 0.26, "0 to 1.5 eV": 0.37}, "shares_at_the_fermi_level_percent": {"Al 3p": 48, "Er 5d": 30, "Y 4d": 6, "the rest": 15}, "states_at_the_fermi_level_per_eV_per_atom_of_its_element": {"Er 5d": 0.42, "Y 4d": 0.35, "Al 3p": 0.18}}, "structure": {"cell": {"a": 6.048, "c": 35.625}, "sites": [["Er", "6c", 0, 0, 0.1311], ["Er", "6c", 0, 0, 0.4001], ["Y", "3a", 0, 0, 0], ["Al", "9e", 0.5, 0, 0], ["Al", "18h", 0.1492, 0.8508, 0.7332], ["Al", "18h", 0.1639, 0.8361, 0.1998]], "relaxed_in": "r²SCAN", "starting_structure": "a calculated one from the Materials Project"}, "ground_state": {"method": "r²SCAN", "program": "our DFT code", "energy_above_hull_meV_per_atom": 3, "magnetic_order_without_4f_moments": "none"}, "notes_on_the_results": {"notes": ["Within 1.5 eV of the Fermi level the density of states, per eV and atom and averaged over about 0.1 eV, is highest (0.55) at +1.45 eV. Within 1.5 eV of the Fermi level it is lowest (0.24) at +0.35 eV."]}, "run_times": {"this_property": ["Our DFT code, r²SCAN single point with density of states (20 atoms, 7×7×7 k-mesh, 13×13×13 k-mesh for the density of states): 41 s on 16 vCPUs (AMD EPYC)."]}}